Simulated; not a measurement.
{"material": "amorphous Dy₀.₇Mg₀.₃O₁.₃₅ on GaN", "family": "amorphous insulators on GaN and silicon carbide", "design": {"channel": "GaN", "host": "Dy", "guest": "Mg", "share": 0.3, "nitrogen": 0}, "what": "one periodic stack of amorphous Dy₀.₇Mg₀.₃O₁.₃₅ and GaN(0001), with two interfaces", "formula": "Dy32Ga120Mg14H18N120O71", "method": "Quenched from the melt with the learned potential PET-MAD, and partly relaxed in r²SCAN (our DFT code) with the channel's inner planes held. The barriers use this stack's line-up, HSE06 edges for the channel, and dielectric-dependent PBE0 edges for the vibrating glass. The channel is two mirrored halves, whose backs are capped with hydrogen and face each other across a gap.", "check_against_measurements": {"summary": "Barriers for holes were compared with 18 photoemission values from three groups, mostly of simple oxides on GaN. A change of insulator within one group's values was 0.63 eV off, against 1.03 eV for predicting no change, but among the metal oxides alone it was hardly better than predicting no change. Barriers for electrons failed the same check (1.6 eV off, no better than no change), and oxynitrides, the interface's own dipole and the other properties are unchecked.", "properties": {"barrier for holes": {"bar": "missed, with an error in a change of 0.63 eV, where 0.5 was allowed and predicting no change gives 1.03", "least_change_taken_as_resolved": "0.65 eV"}}, "failed": {"barrier for electrons": "an error in a change of 1.63 eV, against a bar of 0.50 and 1.60 for predicting no change"}}, "known_limit": "Against 12 measured cases on GaN and SiC, ten of this method's conduction edges were within about 0.8 eV, as often high as low. MgO's was about 3 eV too low, and that of an oxide of Al and Ti 1.5 eV too high. So a change in the barrier for electrons between insulators was no better than predicting none. Where our DFT code holds a lanthanide's 4f shell in the core, it uses pslibrary's PAW files with an added f projector. That projector was set by agreement with VASP, so a repeat in VASP isn't wholly independent.", "caveats": ["The learned potential treated Dy as Y. DFT has Dy with its 4f shell in the core, so the edges leave out any 4f levels.", "By our own rule, a cell is partly crystallised if its cations' strongest Bragg peak is over half a perfect crystal's. Glassy ones have 0.15 to 0.4 of it, and some lie between.", "The hybrid's gaps of these glasses can miss those of real films by about 2 eV either way. Silica's is 9.9 eV against a measured 8.9 (Afanas'ev and Stesmans, 2000), and MgO's barriers on GaN are 2.3 eV for holes and 0.1 for electrons, against a measured 1.2 and 2.8 (Supardan and colleagues, 2019)."], "quench_ps": 13.8, "partly_crystallised": false, "strongest_bragg_peak_of_the_cations": 0.208, "barriers_ev": {"electrons": 1.342, "holes": 1.081}, "r2scan_gap_at_one_k_point_ev": 2.233, "largest_force_left_ev_angstrom": 0.095, "structure_from_learned_potential": {"lattice_angstrom": [[9.567, 5.524, 0.0], [-9.567, 5.524, 0.0], [0.0, 0.0, 46.446]], "sites_fractional": [["Ga", 0.0001, 0.4983, 0.6032], ["Ga", 0.1656, 0.8295, 0.604], ["Ga", 0.0015, 0.0, 0.6068], ["Ga", 0.1616, 0.326, 0.6028], ["Ga", 0.3267, 0.6627, 0.6055], ["Ga", 0.341, 0.1618, 0.6046], ["Ga", 0.4931, 0.4981, 0.6023], ["Ga", 0.6705, 0.8341, 0.6057], ["Ga", 0.4955, 0.9918, 0.6057], ["Ga", 0.6666, 0.3435, 0.6051], ["Ga", 0.8344, 0.6674, 0.5947], ["Ga", 0.8251, 0.1686, 0.6051], ["N", 0.1652, 0.6647, 0.5896], ["N", 0.3324, 0.9941, 0.59], ["N", 0.1697, 0.1607, 0.5911], ["N", 0.3271, 0.4978, 0.5899], ["N", 0.4999, 0.8275, 0.5914], ["N", 0.4997, 0.3352, 0.5897], ["N", 0.665, 0.6652, 0.5898], ["N", 0.8351, 0.0029, 0.5917], ["N", 0.6582, 0.1691, 0.5915], ["N", 0.834, 0.5001, 0.5889], ["N", 0.0004, 0.8356, 0.59], ["N", 0.9953, 0.3283, 0.5899], ["Ga", 0.1671, 0.6666, 0.5481], ["Ga", 0.334, 0.9997, 0.5484], ["Ga", 0.1674, 0.1656, 0.5488], ["Ga", 0.3319, 0.5001, 0.548], ["Ga", 0.4997, 0.8326, 0.549], ["Ga", 0.5, 0.333, 0.548], ["Ga", 0.6643, 0.6669, 0.5471], ["Ga", 0.834, 0.0008, 0.5492], ["Ga", 0.665, 0.1666, 0.549], ["Ga", 0.8332, 0.4974, 0.5468], ["Ga", 0.003, 0.8367, 0.5473], ["Ga", 0.9991, 0.3319, 0.5481], ["N", 0.0, 0.5, 0.5344], ["N", 0.1667, 0.8333, 0.5344], ["N", 0.0, 0.0, 0.5344], ["N", 0.1667, 0.3333, 0.5344], ["N", 0.3333, 0.6667, 0.5344], ["N", 0.3333, 0.1667, 0.5344], ["N", 0.5, 0.5, 0.5344], ["N", 0.6667, 0.8333, 0.5344], ["N", 0.5, 0.0, 0.5344], ["N", 0.6667, 0.3333, 0.5344], ["N", 0.8333, 0.6667, 0.5344], ["N", 0.8333, 0.1667, 0.5344], ["Ga", 0.0, 0.5, 0.4923], ["Ga", 0.1667, 0.8333, 0.4923], ["Ga", 0.0, 0.0, 0.4923], ["Ga", 0.1667, 0.3333, 0.4923], ["Ga", 0.3333, 0.6667, 0.4923], ["Ga", 0.3333, 0.1667, 0.4923], ["Ga", 0.5, 0.5, 0.4923], ["Ga", 0.6667, 0.8333, 0.4923], ["Ga", 0.5, 0.0, 0.4923], ["Ga", 0.6667, 0.3333, 0.4923], ["Ga", 0.8333, 0.6667, 0.4923], ["Ga", 0.8333, 0.1667, 0.4923], ["N", 0.1667, 0.6667, 0.4785], ["N", 0.3333, 1.0, 0.4785], ["N", 0.1667, 0.1667, 0.4785], ["N", 0.3333, 0.5, 0.4785], ["N", 0.5, 0.8333, 0.4785], ["N", 0.5, 0.3333, 0.4785], ["N", 0.6667, 0.6667, 0.4785], ["N", 0.8333, 1.0, 0.4785], ["N", 0.6667, 0.1667, 0.4785], ["N", 0.8333, 0.5, 0.4785], ["N", 0.0, 0.8333, 0.4785], ["N", 1.0, 0.3333, 0.4785], ["Ga", 0.1667, 0.6667, 0.4363], ["Ga", 0.3333, 1.0, 0.4363], ["Ga", 0.1667, 0.1667, 0.4363], ["Ga", 0.3333, 0.5, 0.4363], ["Ga", 0.5, 0.8333, 0.4363], ["Ga", 0.5, 0.3333, 0.4363], ["Ga", 0.6667, 0.6667, 0.4363], ["Ga", 0.8333, 1.0, 0.4363], ["Ga", 0.6667, 0.1667, 0.4363], ["Ga", 0.8333, 0.5, 0.4363], ["Ga", 0.0, 0.8333, 0.4363], ["Ga", 1.0, 0.3333, 0.4363], ["N", 0.0, 0.5, 0.4226], ["N", 0.1667, 0.8333, 0.4226], ["N", 0.0, 0.0, 0.4226], ["N", 0.1667, 0.3333, 0.4226], ["N", 0.3333, 0.6667, 0.4226], ["N", 0.3333, 0.1667, 0.4226], ["N", 0.5, 0.5, 0.4226], ["N", 0.6667, 0.8333, 0.4226], ["N", 0.5, 0.0, 0.4226], ["N", 0.6667, 0.3333, 0.4226], ["N", 0.8333, 0.6667, 0.4226], ["N", 0.8333, 0.1667, 0.4226], ["Ga", 0.0, 0.5, 0.3804], ["Ga", 0.1667, 0.8333, 0.3804], ["Ga", 0.0, 0.0, 0.3804], ["Ga", 0.1667, 0.3333, 0.3804], ["Ga", 0.3333, 0.6667, 0.3804], ["Ga", 0.3333, 0.1667, 0.3804], ["Ga", 0.5, 0.5, 0.3804], ["Ga", 0.6667, 0.8333, 0.3804], ["Ga", 0.5, 0.0, 0.3804], ["Ga", 0.6667, 0.3333, 0.3804], ["Ga", 0.8333, 0.6667, 0.3804], ["Ga", 0.8333, 0.1667, 0.3804], ["N", 0.1667, 0.6667, 0.3666], ["N", 0.3333, 1.0, 0.3666], ["N", 0.1667, 0.1667, 0.3666], ["N", 0.3333, 0.5, 0.3666], ["N", 0.5, 0.8333, 0.3666], ["N", 0.5, 0.3333, 0.3666], ["N", 0.6667, 0.6667, 0.3666], ["N", 0.8333, 1.0, 0.3666], ["N", 0.6667, 0.1667, 0.3666], ["N", 0.8333, 0.5, 0.3666], ["N", 0.0, 0.8333, 0.3666], ["N", 1.0, 0.3333, 0.3666], ["H", 0.3333, 1.0, 0.3447], ["H", 0.1667, 0.1667, 0.3447], ["H", 0.3333, 0.5, 0.3447], ["H", 0.5, 0.8333, 0.3447], ["H", 0.6667, 0.6667, 0.3447], ["H", 0.6667, 0.1667, 0.3447], ["H", 0.8333, 0.5, 0.3447], ["H", 0.0, 0.8333, 0.3447], ["H", 1.0, 0.3333, 0.3447], ["Ga", 0.0061, 0.4968, 0.0003], ["Ga", 0.1681, 0.828, 0.9984], ["Ga", 0.0037, 0.0037, 0.0095], ["Ga", 0.1758, 0.3364, 0.9996], ["Ga", 0.3421, 0.6686, 0.9982], ["Ga", 0.3303, 0.1598, 0.9995], ["Ga", 0.5052, 0.504, 0.9982], ["Ga", 0.6747, 0.8358, 0.9995], ["Ga", 0.4975, 0.9983, 0.999], ["Ga", 0.6694, 0.3349, 0.9981], ["Ga", 0.832, 0.6651, 0.9985], ["Ga", 0.8306, 0.1668, 0.0005], ["N", 0.1721, 0.665, 0.0133], ["N", 0.33, 0.995, 0.014], ["N", 0.1708, 0.1697, 0.0153], ["N", 0.3389, 0.5027, 0.0136], ["N", 0.5065, 0.8359, 0.0129], ["N", 0.4997, 0.3317, 0.012], ["N", 0.6702, 0.6672, 0.0139], ["N", 0.8359, 0.0032, 0.0151], ["N", 0.664, 0.1668, 0.0137], ["N", 0.8382, 0.5012, 0.0129], ["N", 0.0015, 0.833, 0.013], ["N", 0.0041, 0.3301, 0.0137], ["Ga", 0.168, 0.6664, 0.0554], ["Ga", 0.3331, 0.9993, 0.0556], ["Ga", 0.1698, 0.1698, 0.0573], ["Ga", 0.3348, 0.5012, 0.0554], ["Ga", 0.5004, 0.8336, 0.0552], ["Ga", 0.5006, 0.3337, 0.0547], ["Ga", 0.6668, 0.6662, 0.0556], ["Ga", 0.8311, 0.0002, 0.0572], ["Ga", 0.6654, 0.1669, 0.0555], ["Ga", 0.8336, 0.4996, 0.0552], ["Ga", 0.0002, 0.8304, 0.0564], ["Ga", 0.0008, 0.333, 0.0557], ["N", 0.0, 0.5, 0.0697], ["N", 0.1667, 0.8333, 0.0697], ["N", 0.0, 0.0, 0.0697], ["N", 0.1667, 0.3333, 0.0697], ["N", 0.3333, 0.6667, 0.0697], ["N", 0.3333, 0.1667, 0.0697], ["N", 0.5, 0.5, 0.0697], ["N", 0.6667, 0.8333, 0.0697], ["N", 0.5, 0.0, 0.0697], ["N", 0.6667, 0.3333, 0.0697], ["N", 0.8333, 0.6667, 0.0697], ["N", 0.8333, 0.1667, 0.0697], ["Ga", 0.0, 0.5, 0.1118], ["Ga", 0.1667, 0.8333, 0.1118], ["Ga", 0.0, 0.0, 0.1118], ["Ga", 0.1667, 0.3333, 0.1118], ["Ga", 0.3333, 0.6667, 0.1118], ["Ga", 0.3333, 0.1667, 0.1118], ["Ga", 0.5, 0.5, 0.1118], ["Ga", 0.6667, 0.8333, 0.1118], ["Ga", 0.5, 0.0, 0.1118], ["Ga", 0.6667, 0.3333, 0.1118], ["Ga", 0.8333, 0.6667, 0.1118], ["Ga", 0.8333, 0.1667, 0.1118], ["N", 0.1667, 0.6667, 0.1256], ["N", 0.3333, 1.0, 0.1256], ["N", 0.1667, 0.1667, 0.1256], ["N", 0.3333, 0.5, 0.1256], ["N", 0.5, 0.8333, 0.1256], ["N", 0.5, 0.3333, 0.1256], ["N", 0.6667, 0.6667, 0.1256], ["N", 0.8333, 1.0, 0.1256], ["N", 0.6667, 0.1667, 0.1256], ["N", 0.8333, 0.5, 0.1256], ["N", 0.0, 0.8333, 0.1256], ["N", 1.0, 0.3333, 0.1256], ["Ga", 0.1667, 0.6667, 0.1678], ["Ga", 0.3333, 1.0, 0.1678], ["Ga", 0.1667, 0.1667, 0.1678], ["Ga", 0.3333, 0.5, 0.1678], ["Ga", 0.5, 0.8333, 0.1678], ["Ga", 0.5, 0.3333, 0.1678], ["Ga", 0.6667, 0.6667, 0.1678], ["Ga", 0.8333, 1.0, 0.1678], ["Ga", 0.6667, 0.1667, 0.1678], ["Ga", 0.8333, 0.5, 0.1678], ["Ga", 0.0, 0.8333, 0.1678], ["Ga", 1.0, 0.3333, 0.1678], ["N", 0.0, 0.5, 0.1815], ["N", 0.1667, 0.8333, 0.1815], ["N", 0.0, 0.0, 0.1815], ["N", 0.1667, 0.3333, 0.1815], ["N", 0.3333, 0.6667, 0.1815], ["N", 0.3333, 0.1667, 0.1815], ["N", 0.5, 0.5, 0.1815], ["N", 0.6667, 0.8333, 0.1815], ["N", 0.5, 0.0, 0.1815], ["N", 0.6667, 0.3333, 0.1815], ["N", 0.8333, 0.6667, 0.1815], ["N", 0.8333, 0.1667, 0.1815], ["Ga", 0.0, 0.5, 0.2237], ["Ga", 0.1667, 0.8333, 0.2237], ["Ga", 0.0, 0.0, 0.2237], ["Ga", 0.1667, 0.3333, 0.2237], ["Ga", 0.3333, 0.6667, 0.2237], ["Ga", 0.3333, 0.1667, 0.2237], ["Ga", 0.5, 0.5, 0.2237], ["Ga", 0.6667, 0.8333, 0.2237], ["Ga", 0.5, 0.0, 0.2237], ["Ga", 0.6667, 0.3333, 0.2237], ["Ga", 0.8333, 0.6667, 0.2237], ["Ga", 0.8333, 0.1667, 0.2237], ["N", 0.1667, 0.6667, 0.2375], ["N", 0.3333, 1.0, 0.2375], ["N", 0.1667, 0.1667, 0.2375], ["N", 0.3333, 0.5, 0.2375], ["N", 0.5, 0.8333, 0.2375], ["N", 0.5, 0.3333, 0.2375], ["N", 0.6667, 0.6667, 0.2375], ["N", 0.8333, 1.0, 0.2375], ["N", 0.6667, 0.1667, 0.2375], ["N", 0.8333, 0.5, 0.2375], ["N", 0.0, 0.8333, 0.2375], ["N", 1.0, 0.3333, 0.2375], ["H", 0.3333, 1.0, 0.2594], ["H", 0.1667, 0.1667, 0.2594], ["H", 0.3333, 0.5, 0.2594], ["H", 0.5, 0.8333, 0.2594], ["H", 0.6667, 0.6667, 0.2594], ["H", 0.6667, 0.1667, 0.2594], ["H", 0.8333, 0.5, 0.2594], ["H", 0.0, 0.8333, 0.2594], ["H", 1.0, 0.3333, 0.2594], ["Mg", 0.1811, 0.2729, 0.7235], ["O", 0.3917, 0.1761, 0.6432], ["O", 0.1415, 0.8713, 0.7042], ["Dy", 0.6574, 0.6576, 0.7696], ["O", 0.2233, 0.8154, 0.8353], ["Dy", 0.3043, 0.4485, 0.8662], ["Mg", 0.0936, 0.0869, 0.8878], ["O", 0.7553, 0.7863, 0.906], ["Dy", 0.7108, 0.5686, 0.8947], ["O", 0.8586, 0.7959, 0.7418], ["O", 0.513, 0.519, 0.9589], ["O", 0.7517, 0.8661, 0.7942], ["Dy", 0.9144, 0.8747, 0.938], ["O", 0.8157, 0.1644, 0.9616], ["Dy", 0.9718, 0.9882, 0.7702], ["O", 0.0125, 0.4826, 0.9601], ["Dy", 0.959, 0.4146, 0.8757], ["O", 0.9359, 0.5156, 0.7619], ["Dy", 0.9435, 0.6499, 0.7255], ["Mg", 0.6733, 0.5601, 0.6598], ["Dy", 0.3043, 0.8483, 0.6753], ["O", 0.0221, 0.5255, 0.7018], ["O", 0.2155, 0.6084, 0.7936], ["O", 0.4906, 0.5062, 0.642], ["O", 0.9899, 0.4857, 0.6416], ["O", 0.8247, 0.2312, 0.9014], ["O", 0.4911, 0.5189, 0.8999], ["Dy", 0.3202, 0.5812, 0.7382], ["O", 0.1314, 0.3845, 0.75], ["O", 0.7198, 0.8485, 0.9614], ["O", 0.9915, 0.5734, 0.8391], ["O", 0.1524, 0.8224, 0.6427], ["O", 0.5883, 0.5919, 0.6945], ["Dy", 0.551, 0.7185, 0.9319], ["Dy", 0.785, 0.0136, 0.8888], ["Dy", 0.3388, 0.0217, 0.8094], ["O", 0.9348, 0.5745, 0.9049], ["O", 0.7594, 0.2977, 0.6963], ["O", 0.26, 0.8041, 0.8984], ["Dy", 0.3724, 0.3313, 0.9352], ["O", 0.7857, 0.1591, 0.644], ["Mg", 0.5158, 0.4344, 0.7215], ["O", 0.6815, 0.046, 0.8506], ["O", 0.4712, 0.1908, 0.9156], ["O", 0.006, 0.2228, 0.6996], ["Dy", 0.5929, 0.1754, 0.6665], ["Dy", 0.3035, 0.0496, 0.7338], ["O", 0.4823, 0.966, 0.6453], ["Dy", 0.8563, 0.8434, 0.8316], ["Mg", 0.3785, 0.7926, 0.7862], ["Dy", 0.128, 0.455, 0.6694], ["O", 0.1946, 0.3325, 0.9602], ["O", 0.7248, 0.5535, 0.7993], ["Dy", 0.6928, 0.3575, 0.7731], ["Dy", 0.0696, 0.7639, 0.8741], ["O", 0.4497, 0.1993, 0.7744], ["O", 0.7204, 0.1562, 0.7551], ["Dy", 0.4977, 0.6951, 0.6701], ["Mg", 0.8667, 0.5168, 0.9465], ["O", 0.2945, 0.3483, 0.8152], ["Dy", 0.5794, 0.9496, 0.7288], ["Mg", 0.8616, 0.4656, 0.6711], ["O", 0.9451, 0.0142, 0.8592], ["Mg", 0.4471, 0.2408, 0.8774], ["Mg", 0.3513, 0.3055, 0.7786], ["Dy", 0.4433, 0.8842, 0.8651], ["O", 0.0286, 0.88, 0.803], ["O", 0.2511, 0.8695, 0.7695], ["Mg", 0.7804, 0.4963, 0.8343], ["O", 0.5003, 0.7707, 0.7586], ["O", 0.3594, 0.2504, 0.7079], ["O", 0.5691, 0.9098, 0.9052], ["O", 0.6885, 0.3973, 0.6448], ["Mg", 0.0305, 0.848, 0.6674], ["O", 0.7447, 0.2943, 0.8148], ["Dy", 0.1856, 0.6426, 0.9331], ["O", 0.2771, 0.2529, 0.8876], ["O", 0.1092, 0.413, 0.845], ["Mg", 0.6392, 0.2016, 0.8493], ["O", 0.1798, 0.1418, 0.754], ["O", 0.8589, 0.6694, 0.6803], ["O", 0.1568, 0.8042, 0.9591], ["O", 0.3957, 0.7539, 0.704], ["O", 0.6927, 0.3522, 0.9583], ["O", 0.4763, 0.0056, 0.9601], ["O", 0.3059, 0.6497, 0.6457], ["O", 0.3616, 0.6781, 0.9583], ["Mg", 0.7593, 0.7565, 0.7054], ["O", 0.4936, 0.9613, 0.8061], ["Dy", 0.0059, 0.2813, 0.9372], ["Dy", 0.0604, 0.6908, 0.795], ["O", 0.295, 0.4583, 0.697], ["O", 0.3779, 0.6689, 0.8549], ["O", 0.4396, 0.4816, 0.7552], ["O", 0.6883, 0.8192, 0.6446], ["O", 0.4607, 0.0337, 0.7044], ["Dy", 0.2969, 0.9844, 0.9321], ["Dy", 0.8641, 0.0527, 0.6689], ["Dy", 0.3328, 0.312, 0.6646], ["O", 0.284, 0.1344, 0.9612], ["O", 0.6575, 0.3775, 0.8667], ["O", 0.9717, 0.0852, 0.9189], ["O", 0.1374, 0.457, 0.9035], ["O", 0.4349, 0.095, 0.8523], ["O", 0.7009, 0.5068, 0.7388], ["Dy", 0.7269, 0.074, 0.8022], ["O", 0.1572, 0.3085, 0.6423], ["O", 0.9974, 0.9854, 0.6469], ["Mg", 0.2028, 0.6203, 0.8361], ["O", 0.8323, 0.6746, 0.8578], ["Dy", 0.1187, 0.361, 0.7994], ["Dy", 0.6449, 0.1618, 0.9349], ["Dy", 0.9166, 0.321, 0.7297], ["O", 0.8469, 0.6708, 0.9588], ["O", 0.9478, 0.1512, 0.7911], ["O", 0.094, 0.9255, 0.9049], ["O", 0.7137, 0.9075, 0.7014]]}, "structure_after_r2scan": {"lattice_angstrom": [[9.567, 5.524, 0.0], [-9.567, 5.524, 0.0], [0.0, 0.0, 46.446]], "sites_fractional": [["Ga", 0.9989, 0.4987, 0.6034], ["Ga", 0.1648, 0.83, 0.6044], ["Ga", 0.0003, 0.0007, 0.6074], ["Ga", 0.1583, 0.3263, 0.6038], ["Ga", 0.3251, 0.6633, 0.6054], ["Ga", 0.3406, 0.1618, 0.6052], ["Ga", 0.4904, 0.4963, 0.6032], ["Ga", 0.6695, 0.8288, 0.6066], ["Ga", 0.4959, 0.9926, 0.606], ["Ga", 0.6666, 0.3468, 0.6055], ["Ga", 0.8333, 0.6671, 0.5952], ["Ga", 0.8231, 0.1682, 0.6049], ["N", 0.1638, 0.6654, 0.5896], ["N", 0.3323, 0.9944, 0.5903], ["N", 0.1692, 0.1623, 0.5918], ["N", 0.3249, 0.497, 0.5904], ["N", 0.5006, 0.8278, 0.5919], ["N", 0.4983, 0.3348, 0.5899], ["N", 0.6623, 0.6615, 0.5895], ["N", 0.8324, 0.0008, 0.5923], ["N", 0.6571, 0.1705, 0.5916], ["N", 0.8339, 0.5005, 0.5889], ["N", 0.9993, 0.8364, 0.5904], ["N", 0.9937, 0.3285, 0.5899], ["Ga", 0.1669, 0.6667, 0.5482], ["Ga", 0.3341, 0.9998, 0.5486], ["Ga", 0.1675, 0.166, 0.5492], ["Ga", 0.3315, 0.4999, 0.5484], ["Ga", 0.5, 0.8327, 0.5494], ["Ga", 0.4998, 0.3331, 0.5483], ["Ga", 0.6639, 0.6663, 0.5472], ["Ga", 0.8335, 0.0004, 0.5496], ["Ga", 0.6647, 0.1669, 0.5492], ["Ga", 0.8332, 0.4976, 0.5469], ["Ga", 0.0028, 0.8368, 0.5477], ["Ga", 0.9991, 0.3321, 0.5483], ["N", 0.0, 0.5, 0.5344], ["N", 0.1667, 0.8333, 0.5344], ["N", 0.0, 0.0, 0.5344], ["N", 0.1667, 0.3333, 0.5344], ["N", 0.3333, 0.6667, 0.5344], ["N", 0.3333, 0.1667, 0.5344], ["N", 0.5, 0.5, 0.5344], ["N", 0.6667, 0.8333, 0.5344], ["N", 0.5, 0.0, 0.5344], ["N", 0.6667, 0.3333, 0.5344], ["N", 0.8333, 0.6667, 0.5344], ["N", 0.8333, 0.1667, 0.5344], ["Ga", 0.0, 0.5, 0.4923], ["Ga", 0.1667, 0.8333, 0.4923], ["Ga", 0.0, 0.0, 0.4923], ["Ga", 0.1667, 0.3333, 0.4923], ["Ga", 0.3333, 0.6667, 0.4923], ["Ga", 0.3333, 0.1667, 0.4923], ["Ga", 0.5, 0.5, 0.4923], ["Ga", 0.6667, 0.8333, 0.4923], ["Ga", 0.5, 0.0, 0.4923], ["Ga", 0.6667, 0.3333, 0.4923], ["Ga", 0.8333, 0.6667, 0.4923], ["Ga", 0.8333, 0.1667, 0.4923], ["N", 0.1667, 0.6667, 0.4785], ["N", 0.3333, 1.0, 0.4785], ["N", 0.1667, 0.1667, 0.4785], ["N", 0.3333, 0.5, 0.4785], ["N", 0.5, 0.8333, 0.4785], ["N", 0.5, 0.3333, 0.4785], ["N", 0.6667, 0.6667, 0.4785], ["N", 0.8333, 1.0, 0.4785], ["N", 0.6667, 0.1667, 0.4785], ["N", 0.8333, 0.5, 0.4785], ["N", 0.0, 0.8333, 0.4785], ["N", 1.0, 0.3333, 0.4785], ["Ga", 0.1667, 0.6667, 0.4363], ["Ga", 0.3333, 1.0, 0.4363], ["Ga", 0.1667, 0.1667, 0.4363], ["Ga", 0.3333, 0.5, 0.4363], ["Ga", 0.5, 0.8333, 0.4363], ["Ga", 0.5, 0.3333, 0.4363], ["Ga", 0.6667, 0.6667, 0.4363], ["Ga", 0.8333, 1.0, 0.4363], ["Ga", 0.6667, 0.1667, 0.4363], ["Ga", 0.8333, 0.5, 0.4363], ["Ga", 0.0, 0.8333, 0.4363], ["Ga", 1.0, 0.3333, 0.4363], ["N", 0.0, 0.5, 0.4226], ["N", 0.1667, 0.8333, 0.4226], ["N", 0.0, 0.0, 0.4226], ["N", 0.1667, 0.3333, 0.4226], ["N", 0.3333, 0.6667, 0.4226], ["N", 0.3333, 0.1667, 0.4226], ["N", 0.5, 0.5, 0.4226], ["N", 0.6667, 0.8333, 0.4226], ["N", 0.5, 0.0, 0.4226], ["N", 0.6667, 0.3333, 0.4226], ["N", 0.8333, 0.6667, 0.4226], ["N", 0.8333, 0.1667, 0.4226], ["Ga", 0.0, 0.5, 0.3804], ["Ga", 0.1667, 0.8333, 0.3804], ["Ga", 0.0, 0.0, 0.3804], ["Ga", 0.1667, 0.3333, 0.3804], ["Ga", 0.3333, 0.6667, 0.3804], ["Ga", 0.3333, 0.1667, 0.3804], ["Ga", 0.5, 0.5, 0.3804], ["Ga", 0.6667, 0.8333, 0.3804], ["Ga", 0.5, 0.0, 0.3804], ["Ga", 0.6667, 0.3333, 0.3804], ["Ga", 0.8333, 0.6667, 0.3804], ["Ga", 0.8333, 0.1667, 0.3804], ["N", 0.1667, 0.6667, 0.3666], ["N", 0.3333, 1.0, 0.3666], ["N", 0.1667, 0.1667, 0.3666], ["N", 0.3333, 0.5, 0.3666], ["N", 0.5, 0.8333, 0.3666], ["N", 0.5, 0.3333, 0.3666], ["N", 0.6667, 0.6667, 0.3666], ["N", 0.8333, 1.0, 0.3666], ["N", 0.6667, 0.1667, 0.3666], ["N", 0.8333, 0.5, 0.3666], ["N", 0.0, 0.8333, 0.3666], ["N", 1.0, 0.3333, 0.3666], ["H", 0.3333, 1.0, 0.3447], ["H", 0.1667, 0.1667, 0.3447], ["H", 0.3333, 0.5, 0.3447], ["H", 0.5, 0.8333, 0.3447], ["H", 0.6667, 0.6667, 0.3447], ["H", 0.6667, 0.1667, 0.3447], ["H", 0.8333, 0.5, 0.3447], ["H", 0.0, 0.8333, 0.3447], ["H", 1.0, 0.3333, 0.3447], ["Ga", 0.0063, 0.499, 0.0003], ["Ga", 0.1688, 0.8302, 0.9985], ["Ga", 0.0045, 0.0054, 0.0095], ["Ga", 0.1751, 0.3377, 0.9994], ["Ga", 0.3418, 0.67, 0.9979], ["Ga", 0.3306, 0.162, 0.9992], ["Ga", 0.5049, 0.5052, 0.9977], ["Ga", 0.6737, 0.8368, 0.9992], ["Ga", 0.4978, 0.0007, 0.9987], ["Ga", 0.6702, 0.3371, 0.9981], ["Ga", 0.8327, 0.6677, 0.9986], ["Ga", 0.8304, 0.1685, 0.0003], ["N", 0.1727, 0.6668, 0.0132], ["N", 0.3306, 0.9973, 0.0139], ["N", 0.1713, 0.1718, 0.0153], ["N", 0.3389, 0.5041, 0.0134], ["N", 0.5062, 0.8375, 0.0127], ["N", 0.5003, 0.3336, 0.0118], ["N", 0.6697, 0.6684, 0.0138], ["N", 0.8358, 0.0043, 0.0147], ["N", 0.6643, 0.1686, 0.0137], ["N", 0.8387, 0.5033, 0.013], ["N", 0.0023, 0.8347, 0.0132], ["N", 0.0038, 0.3318, 0.0136], ["Ga", 0.1682, 0.6666, 0.0552], ["Ga", 0.3332, 0.9996, 0.0554], ["Ga", 0.1701, 0.1702, 0.0571], ["Ga", 0.3348, 0.5015, 0.0552], ["Ga", 0.5002, 0.8339, 0.0549], ["Ga", 0.5006, 0.3339, 0.0545], ["Ga", 0.6665, 0.6663, 0.0554], ["Ga", 0.8309, 0.0004, 0.0569], ["Ga", 0.6653, 0.167, 0.0554], ["Ga", 0.8337, 0.4999, 0.0552], ["Ga", 0.0003, 0.8306, 0.0563], ["Ga", 0.0008, 0.3332, 0.0555], ["N", 0.0, 0.5, 0.0697], ["N", 0.1667, 0.8333, 0.0697], ["N", 0.0, 0.0, 0.0697], ["N", 0.1667, 0.3333, 0.0697], ["N", 0.3333, 0.6667, 0.0697], ["N", 0.3333, 0.1667, 0.0697], ["N", 0.5, 0.5, 0.0697], ["N", 0.6667, 0.8333, 0.0697], ["N", 0.5, 0.0, 0.0697], ["N", 0.6667, 0.3333, 0.0697], ["N", 0.8333, 0.6667, 0.0697], ["N", 0.8333, 0.1667, 0.0697], ["Ga", 0.0, 0.5, 0.1118], ["Ga", 0.1667, 0.8333, 0.1118], ["Ga", 0.0, 0.0, 0.1118], ["Ga", 0.1667, 0.3333, 0.1118], ["Ga", 0.3333, 0.6667, 0.1118], ["Ga", 0.3333, 0.1667, 0.1118], ["Ga", 0.5, 0.5, 0.1118], ["Ga", 0.6667, 0.8333, 0.1118], ["Ga", 0.5, 0.0, 0.1118], ["Ga", 0.6667, 0.3333, 0.1118], ["Ga", 0.8333, 0.6667, 0.1118], ["Ga", 0.8333, 0.1667, 0.1118], ["N", 0.1667, 0.6667, 0.1256], ["N", 0.3333, 1.0, 0.1256], ["N", 0.1667, 0.1667, 0.1256], ["N", 0.3333, 0.5, 0.1256], ["N", 0.5, 0.8333, 0.1256], ["N", 0.5, 0.3333, 0.1256], ["N", 0.6667, 0.6667, 0.1256], ["N", 0.8333, 1.0, 0.1256], ["N", 0.6667, 0.1667, 0.1256], ["N", 0.8333, 0.5, 0.1256], ["N", 0.0, 0.8333, 0.1256], ["N", 1.0, 0.3333, 0.1256], ["Ga", 0.1667, 0.6667, 0.1678], ["Ga", 0.3333, 1.0, 0.1678], ["Ga", 0.1667, 0.1667, 0.1678], ["Ga", 0.3333, 0.5, 0.1678], ["Ga", 0.5, 0.8333, 0.1678], ["Ga", 0.5, 0.3333, 0.1678], ["Ga", 0.6667, 0.6667, 0.1678], ["Ga", 0.8333, 1.0, 0.1678], ["Ga", 0.6667, 0.1667, 0.1678], ["Ga", 0.8333, 0.5, 0.1678], ["Ga", 0.0, 0.8333, 0.1678], ["Ga", 1.0, 0.3333, 0.1678], ["N", 0.0, 0.5, 0.1815], ["N", 0.1667, 0.8333, 0.1815], ["N", 0.0, 0.0, 0.1815], ["N", 0.1667, 0.3333, 0.1815], ["N", 0.3333, 0.6667, 0.1815], ["N", 0.3333, 0.1667, 0.1815], ["N", 0.5, 0.5, 0.1815], ["N", 0.6667, 0.8333, 0.1815], ["N", 0.5, 0.0, 0.1815], ["N", 0.6667, 0.3333, 0.1815], ["N", 0.8333, 0.6667, 0.1815], ["N", 0.8333, 0.1667, 0.1815], ["Ga", 0.0, 0.5, 0.2237], ["Ga", 0.1667, 0.8333, 0.2237], ["Ga", 0.0, 0.0, 0.2237], ["Ga", 0.1667, 0.3333, 0.2237], ["Ga", 0.3333, 0.6667, 0.2237], ["Ga", 0.3333, 0.1667, 0.2237], ["Ga", 0.5, 0.5, 0.2237], ["Ga", 0.6667, 0.8333, 0.2237], ["Ga", 0.5, 0.0, 0.2237], ["Ga", 0.6667, 0.3333, 0.2237], ["Ga", 0.8333, 0.6667, 0.2237], ["Ga", 0.8333, 0.1667, 0.2237], ["N", 0.1667, 0.6667, 0.2375], ["N", 0.3333, 1.0, 0.2375], ["N", 0.1667, 0.1667, 0.2375], ["N", 0.3333, 0.5, 0.2375], ["N", 0.5, 0.8333, 0.2375], ["N", 0.5, 0.3333, 0.2375], ["N", 0.6667, 0.6667, 0.2375], ["N", 0.8333, 1.0, 0.2375], ["N", 0.6667, 0.1667, 0.2375], ["N", 0.8333, 0.5, 0.2375], ["N", 0.0, 0.8333, 0.2375], ["N", 1.0, 0.3333, 0.2375], ["H", 0.3333, 1.0, 0.2594], ["H", 0.1667, 0.1667, 0.2594], ["H", 0.3333, 0.5, 0.2594], ["H", 0.5, 0.8333, 0.2594], ["H", 0.6667, 0.6667, 0.2594], ["H", 0.6667, 0.1667, 0.2594], ["H", 0.8333, 0.5, 0.2594], ["H", 0.0, 0.8333, 0.2594], ["H", 1.0, 0.3333, 0.2594], ["Mg", 0.193, 0.2918, 0.725], ["O", 0.388, 0.1763, 0.6439], ["O", 0.1476, 0.8912, 0.7041], ["Dy", 0.6638, 0.6714, 0.7682], ["O", 0.2237, 0.8259, 0.8356], ["Dy", 0.3117, 0.4537, 0.8626], ["Mg", 0.0924, 0.0922, 0.8874], ["O", 0.7549, 0.7902, 0.9059], ["Dy", 0.7112, 0.5727, 0.8948], ["O", 0.8599, 0.8094, 0.7411], ["O", 0.5105, 0.5198, 0.9584], ["O", 0.755, 0.8805, 0.7932], ["Dy", 0.9117, 0.8799, 0.9376], ["O", 0.8144, 0.1689, 0.9614], ["Dy", 0.9743, 0.9995, 0.7707], ["O", 0.0137, 0.4887, 0.9602], ["Dy", 0.9598, 0.4222, 0.8754], ["O", 0.9375, 0.523, 0.762], ["Dy", 0.9353, 0.6564, 0.7259], ["Mg", 0.6754, 0.5842, 0.6587], ["Dy", 0.3095, 0.866, 0.6759], ["O", 0.0221, 0.5384, 0.7024], ["O", 0.2182, 0.6228, 0.7935], ["O", 0.4795, 0.4988, 0.6431], ["O", 0.9873, 0.4891, 0.6418], ["O", 0.8232, 0.236, 0.9008], ["O", 0.4915, 0.524, 0.899], ["Dy", 0.3308, 0.5998, 0.7376], ["O", 0.1419, 0.4057, 0.7501], ["O", 0.7152, 0.849, 0.961], ["O", 0.9939, 0.5832, 0.839], ["O", 0.1536, 0.8277, 0.643], ["O", 0.5976, 0.6145, 0.6961], ["Dy", 0.5483, 0.7209, 0.9308], ["Dy", 0.7835, 0.0189, 0.8882], ["Dy", 0.3407, 0.0327, 0.8098], ["O", 0.9359, 0.5814, 0.9047], ["O", 0.7708, 0.2997, 0.6953], ["O", 0.2599, 0.8109, 0.898], ["Dy", 0.3667, 0.3348, 0.9343], ["O", 0.7854, 0.1631, 0.6436], ["Mg", 0.5209, 0.45, 0.7207], ["O", 0.6832, 0.0533, 0.8501], ["O", 0.4707, 0.1993, 0.9161], ["O", 0.0253, 0.2506, 0.7005], ["Dy", 0.5995, 0.1848, 0.6659], ["Dy", 0.3047, 0.0609, 0.7342], ["O", 0.4869, 0.9717, 0.6456], ["Dy", 0.8487, 0.8432, 0.8311], ["Mg", 0.3811, 0.8071, 0.7853], ["Dy", 0.128, 0.4671, 0.6706], ["O", 0.1907, 0.3335, 0.9601], ["O", 0.7316, 0.5713, 0.7992], ["Dy", 0.6929, 0.3633, 0.7733], ["Dy", 0.0687, 0.7719, 0.874], ["O", 0.4541, 0.2128, 0.7757], ["O", 0.7211, 0.173, 0.7557], ["Dy", 0.4862, 0.6911, 0.67], ["Mg", 0.8683, 0.523, 0.9464], ["O", 0.3002, 0.3657, 0.8155], ["Dy", 0.5883, 0.9695, 0.7275], ["Mg", 0.8614, 0.4775, 0.6712], ["O", 0.9431, 0.0139, 0.8589], ["Mg", 0.4485, 0.2481, 0.8777], ["Mg", 0.3577, 0.3204, 0.779], ["Dy", 0.4436, 0.8922, 0.8644], ["O", 0.024, 0.8867, 0.8034], ["O", 0.2521, 0.8842, 0.7699], ["Mg", 0.7816, 0.504, 0.834], ["O", 0.5075, 0.7911, 0.7579], ["O", 0.3595, 0.2648, 0.7086], ["O", 0.5678, 0.9122, 0.9046], ["O", 0.6876, 0.4074, 0.645], ["Mg", 0.0323, 0.8549, 0.6675], ["O", 0.7476, 0.3054, 0.8153], ["Dy", 0.1858, 0.6485, 0.9326], ["O", 0.2761, 0.2592, 0.8867], ["O", 0.1132, 0.4239, 0.8447], ["Mg", 0.6411, 0.2094, 0.8493], ["O", 0.1854, 0.1568, 0.7555], ["O", 0.8613, 0.6781, 0.6803], ["O", 0.1607, 0.8097, 0.9592], ["O", 0.4044, 0.773, 0.7035], ["O", 0.6963, 0.3568, 0.9585], ["O", 0.477, 0.0118, 0.96], ["O", 0.3001, 0.6512, 0.6453], ["O", 0.3605, 0.6801, 0.958], ["Mg", 0.7694, 0.7855, 0.7032], ["O", 0.4938, 0.9716, 0.8068], ["Dy", 0.004, 0.2875, 0.9366], ["Dy", 0.0613, 0.701, 0.7952], ["O", 0.3084, 0.4813, 0.696], ["O", 0.3819, 0.6775, 0.854], ["O", 0.4445, 0.496, 0.755], ["O", 0.6831, 0.785, 0.6444], ["O", 0.4648, 0.0514, 0.7041], ["Dy", 0.2965, 0.9895, 0.9317], ["Dy", 0.8919, 0.0914, 0.6699], ["Dy", 0.3216, 0.308, 0.6647], ["O", 0.2827, 0.1388, 0.9611], ["O", 0.6576, 0.3844, 0.8669], ["O", 0.9697, 0.091, 0.9186], ["O", 0.1301, 0.4619, 0.904], ["O", 0.437, 0.1027, 0.8528], ["O", 0.7034, 0.5129, 0.7387], ["Dy", 0.7279, 0.0822, 0.8016], ["O", 0.1406, 0.3057, 0.6435], ["O", 0.9977, 0.9929, 0.6477], ["Mg", 0.2056, 0.6315, 0.836], ["O", 0.8313, 0.6792, 0.8582], ["Dy", 0.122, 0.3756, 0.7986], ["Dy", 0.6446, 0.1679, 0.9345], ["Dy", 0.9241, 0.3391, 0.7311], ["O", 0.8496, 0.6772, 0.9591], ["O", 0.9505, 0.1677, 0.7894], ["O", 0.0938, 0.9321, 0.9054], ["O", 0.7361, 0.9444, 0.7009]]}, "definitions": "The barrier for holes is the channel's valence edge less the insulator's, and that for electrons is the insulator's conduction edge less the channel's. By our own rule, the glass's valence edge passes over one filled level for every 20 anions, which in oxides usually puts it 0.2 to 0.7 eV under the highest, and with nitrogen can put it further. Its conduction edge passes over up to as many empty levels that are spread over fewer than ten atoms.", "run_times": ["r²SCAN and HSE06 on the channel's crystal in our DFT code (4 atoms): 11 s on 16 vCPUs (Intel Xeon).", "melt, quench and vibrations of the glass with PET-MAD, 6 runs (101 atoms): 882 to 2,712 s each on 4 vCPUs (AMD EPYC, Intel Xeon).", "r²SCAN relaxation of the glass in our DFT code, 6 runs (101 atoms): 106 to 504 s each on 16 vCPUs (AMD EPYC, Intel Xeon).", "levels of the glass in our DFT code, once with HSE06 and twice with dielectric-dependent PBE0, 6 runs (101 atoms): 203 to 520 s each on 16 vCPUs (AMD EPYC, Intel Xeon).", "melt and quench of the insulator on the channel with PET-MAD, 10 runs (285 atoms): 888 to 1,859 s each on 16 vCPUs (AMD EPYC, Intel Xeon).", "r²SCAN relaxation of the stack in our DFT code, 10 runs (375 atoms): 327 to 2,000 s each on 16 vCPUs (AMD EPYC, Intel Xeon)."]}